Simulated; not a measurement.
{"material": "amorphous SiO₂/largely crystalline HfO₂ with an oxide layer of 75% Sc and 25% Y", "family": "dipole layers between amorphous silica and largely crystalline hafnia", "design": {"dopant": "Y", "codopant": "Sc", "share": 75}, "added_cations_1e14_per_cm2": {"Sc": 5.44, "Y": 1.81}, "method": "Learned potentials made this structure. NEP89 quenched the two films, and PET-MAD relaxed them, and then, with every mass set to 25 u, melted the middle of the stack at 5000 K, held it at 3200 K for 4.5 ps, cooled it to 1400 K in 9 ps and then to 100 K, and relaxed it. r²SCAN at 500 eV (PAW, Γ point, dipole correction) then relaxed it for up to 12 steps, towards 0.12 eV/Å. Atoms tagged 0 stayed where the potentials put them, and those tagged 2 moved as one body. The undoped stacks' and crystalline oxides' values were calculated beforehand in the DFT code, with the same PAW files. A threshold shift is the vacuum step of a blank, which is the same stack with a layer of HfO₂, less this stack's.", "check_against_measurements": "This method missed its check: for six elements, differences between mean shifts were 0.32 V off, where 0.25 was allowed and predicting no change gives 0.44. That supports a large change's direction, and not its size. The other quantities are unchecked. Measured with Sc alone, in other stacks: −0.05 V for a whole film of its oxide, with fixed charge taken out (Adachi et al., ECS Transactions 11(4), 157, 2007). Measured with Y alone, in other stacks: −0.14 V for 0.1 nm of its oxide, and −0.22 V for 0.7 nm (Zheng et al., IEEE Transactions on Electron Devices, 2022).", "limits": "There is no silicon channel, gate metal or fixed charge, and the layer was put at the interface by hand. The potentials have no explicit long-range electrostatics. PET-MAD's energies favour large dipoles more than r²SCAN's do, so it probably exaggerates differences between layers. The slab's free faces can set its gap. The melt's height is fixed by an assumed volume for each oxide, which the added thickness mostly repeats.", "note": "This is one small glass. Its step scatters from glass to glass by 0.6 to 1.2 V, depending on the layer, so only the mean of many is a prediction. A state's shares are as the DFT code divides it among the atoms, and another division would give other shares.", "zero_of_the_shifts": "The blank only adds HfO₂ to HfO₂, which should shift nothing, yet its vacuum step lies 0.26 ± 0.05 V from that of the stack with no layer, for an unknown cause. So the zero of these shifts is unsure by about that much, and those from the blank were mostly more negative than the measured ones. This layer's mean shift is negative from the blank and positive from the stack with no layer, so the calculation doesn't show which way it moves a threshold.", "threshold_shift_of_all_cells_V": {"mean": -0.136, "standard_error": 0.066, "cells": 128, "mean_from_the_stack_with_no_layer": 0.129}, "r2SCAN": {"vacuum_step_hafnia_less_silica_eV": -1.805, "slab_gap_eV": 4.244, "highest_filled_state_shares": {"Si": 0.03, "O": 0.95, "Hf": 0.0, "Sc": 0.01, "Y": 0.0}, "lowest_empty_state_shares": {"Si": 0.0, "O": 0.4, "Hf": 0.6, "Sc": 0.0, "Y": 0.0}, "threshold_shift_V": 0.433, "largest_force_left_eV_per_angstrom": 0.065, "dopants": {"Sc": {"effective_coordination_number": 4.46, "oxygen_bond_angstrom": 2.047, "share_of_its_oxygens_on_Si": 0.54, "share_of_its_oxygens_on_Hf": 0.5}, "Y": {"effective_coordination_number": 4.61, "oxygen_bond_angstrom": 2.218, "share_of_its_oxygens_on_Si": 0.44, "share_of_its_oxygens_on_Hf": 0.56}}, "Si_O_Si_bridges": 39, "oxygens_on_one_Si": 18, "O_O_bonds": 0}, "structure_from_the_learned_potentials": {"cell_angstrom": [10.5, 10.5, 29.0], "elements": "Si Si Si O Si O Si O O O O Si Si Si Si O O Si O Si Si O O Si O Si O O Si O O Si O Si O Si Si O Si Si Si O O O O O O O O Si O O O O Si O O O O O O O O O O O O O O O O O O Hf Hf O O O O O O O O O Hf O O O O O O O O Hf O O O Hf O Hf O O Hf O Hf Hf Hf O O O Hf O O Hf Hf O O Hf O O Hf Hf O O O Hf Hf O O Hf Hf O Hf O O O O Hf Hf O O Hf O O O O Sc O Y O O Sc O Sc O Sc Sc O O O O Sc Y O", "tags": "10111100011101110101110110100110100001000111000001010100100100000101011121111211211122212221211122121122112222222211222211212111121121211212122111111111111111111111", "positions_angstrom": [[0.276, 7.492, 15.103], [4.583, 10.281, 6.406], [3.618, 5.963, 11.431], [2.257, 0.84, 12.861], [6.686, 0.102, 13.314], [8.199, 3.929, 10.41], [7.96, 3.932, 8.792], [3.571, 0.845, 5.648], [2.392, 4.998, 7.91], [2.06, 8.738, 12.475], [5.864, 6.998, 9.9], [6.06, 2.965, 13.28], [2.43, 1.911, 6.165], [2.271, 1.575, 11.396], [4.693, 3.229, 10.692], [2.883, 0.732, 10.133], [4.439, 0.126, 8.009], [1.627, 1.416, 14.293], [9.932, 1.533, 7.664], [8.474, 5.206, 11.377], [8.738, 10.321, 11.331], [2.457, 4.866, 19.327], [4.771, 2.489, 9.186], [0.481, 8.679, 12.234], [4.571, 4.824, 10.73], [3.667, 1.329, 8.81], [2.904, 6.612, 10.132], [2.744, 3.464, 5.737], [8.448, 7.494, 6.963], [4.954, 3.691, 14.234], [10.154, 10.086, 12.127], [3.612, 7.319, 6.693], [5.551, 3.615, 17.774], [7.721, 10.218, 6.224], [0.664, 5.128, 6.044], [2.115, 6.365, 8.741], [6.062, 6.389, 8.431], [7.437, 3.574, 13.874], [2.249, 4.91, 6.285], [8.604, 1.15, 8.518], [9.87, 1.815, 6.06], [3.396, 2.751, 11.539], [0.173, 8.056, 10.765], [8.73, 6.391, 10.307], [9.361, 3.34, 5.723], [0.924, 1.578, 5.596], [7.606, 2.42, 8.333], [9.434, 7.773, 8.24], [8.337, 8.736, 5.922], [9.96, 7.165, 9.631], [4.711, 6.505, 7.571], [2.725, 1.16, 15.433], [7.852, 10.403, 7.837], [8.992, 0.732, 10.016], [9.651, 4.77, 6.466], [9.295, 4.494, 8.039], [0.598, 6.114, 9.213], [6.132, 10.405, 5.879], [3.072, 6.178, 5.637], [7.349, 5.87, 12.342], [4.128, 8.732, 6.107], [7.008, 7.414, 7.656], [8.808, 6.131, 6.132], [6.715, 4.896, 8.421], [2.352, 7.602, 7.702], [7.486, 1.465, 19.214], [8.712, 0.802, 5.481], [10.372, 7.84, 13.536], [2.51, 1.845, 7.792], [7.948, 8.947, 11.118], [4.471, 7.069, 12.298], [9.68, 4.895, 12.433], [8.628, 1.703, 23.446], [1.351, 6.648, 19.569], [6.038, 10.494, 19.262], [0.91, 2.4, 11.194], [8.4, 1.648, 16.426], [8.598, 3.454, 21.491], [0.068, 3.464, 17.804], [2.257, 1.659, 18.913], [0.944, 8.689, 23.519], [3.017, 7.06, 18.49], [5.446, 5.287, 19.715], [10.449, 5.169, 19.878], [4.753, 5.192, 21.976], [8.632, 8.696, 23.455], [8.595, 10.443, 21.499], [5.155, 0.348, 17.553], [5.872, 3.445, 21.679], [3.382, 1.696, 23.458], [8.601, 6.954, 21.49], [7.825, 9.383, 17.002], [0.628, 6.948, 21.69], [9.437, 5.185, 17.596], [8.165, 3.819, 18.618], [3.155, 3.513, 16.896], [3.384, 8.687, 23.446], [7.342, 6.945, 23.072], [2.407, 9.716, 17.796], [10.008, 5.2, 21.977], [3.75, 6.007, 16.238], [7.487, 9.916, 14.576], [7.337, 3.449, 23.072], [3.349, 6.925, 21.498], [9.21, 8.422, 18.212], [1.172, 10.496, 19.192], [10.008, 8.695, 21.988], [3.343, 10.448, 21.501], [3.344, 3.436, 21.492], [3.382, 5.183, 23.452], [10.009, 1.697, 21.984], [0.942, 1.698, 23.514], [0.939, 5.197, 23.51], [7.34, 10.447, 23.08], [3.268, 8.068, 16.783], [0.207, 8.654, 19.772], [0.62, 3.447, 21.693], [2.093, 10.443, 23.089], [6.193, 8.693, 23.503], [0.622, 10.444, 21.706], [6.434, 3.312, 19.535], [6.364, 7.264, 19.362], [6.187, 5.196, 23.501], [0.212, 0.726, 14.715], [8.629, 5.204, 23.442], [6.454, 8.395, 15.879], [3.946, 5.027, 17.976], [10.196, 5.992, 15.4], [5.111, 1.746, 19.916], [2.092, 6.939, 23.082], [9.18, 10.438, 15.688], [1.436, 3.059, 14.031], [4.752, 1.697, 21.981], [5.068, 8.749, 19.897], [6.19, 1.702, 23.505], [8.12, 6.677, 18.304], [7.591, 8.911, 19.454], [4.76, 8.691, 21.979], [9.178, 2.013, 18.284], [5.868, 10.446, 21.695], [1.862, 7.73, 15.378], [2.092, 3.443, 23.08], [5.874, 6.941, 21.681], [5.544, 7.581, 17.537], [7.239, 6.988, 14.901], [9.964, 8.562, 16.061], [3.812, 8.713, 13.28], [2.548, 5.285, 12.499], [3.075, 4.423, 14.877], [10.392, 1.655, 19.888], [5.651, 9.502, 12.712], [3.413, 1.363, 17.263], [10.088, 0.057, 17.85], [1.226, 3.353, 19.543], [7.792, 0.72, 12.322], [6.531, 7.63, 11.555], [0.957, 4.001, 12.293], [4.524, 8.716, 15.241], [5.965, 1.434, 13.946], [8.17, 4.646, 16.137], [0.192, 6.85, 17.943], [8.369, 5.472, 14.28], [6.775, 3.07, 16.0], [5.933, 2.856, 11.678]]}, "structure_after_r2SCAN": {"cell_angstrom": [10.5, 10.5, 29.0], "elements": "Si Si Si O Si O Si O O O O Si Si Si Si O O Si O Si Si O O Si O Si O O Si O O Si O Si O Si Si O Si Si Si O O O O O O O O Si O O O O Si O O O O O O O O O O O O O O O O O O Hf Hf O O O O O O O O O Hf O O O O O O O O Hf O O O Hf O Hf O O Hf O Hf Hf Hf O O O Hf O O Hf Hf O O Hf O O Hf Hf O O O Hf Hf O O Hf Hf O Hf O O O O Hf Hf O O Hf O O O O Sc O Y O O Sc O Sc O Sc Sc O O O O Sc Y O", "tags": "10111100011101110101110110100110100001000111000001010100100100000101011121111211211122212221211122121122112222222211222211212111121121211212122111111111111111111111", "positions_angstrom": [[0.282, 7.47, 14.958], [4.583, 10.281, 6.406], [3.615, 5.99, 11.401], [2.298, 0.802, 12.797], [6.653, 0.162, 13.174], [8.23, 3.909, 10.395], [7.96, 3.932, 8.792], [3.571, 0.845, 5.648], [2.392, 4.998, 7.91], [2.038, 8.75, 12.361], [5.867, 6.995, 9.898], [6.14, 3.016, 13.145], [2.43, 1.911, 6.165], [2.302, 1.572, 11.358], [4.691, 3.252, 10.656], [2.914, 0.708, 10.124], [4.439, 0.126, 8.009], [1.682, 1.426, 14.208], [9.932, 1.533, 7.664], [8.473, 5.205, 11.328], [8.735, 10.319, 11.294], [2.482, 4.892, 19.102], [4.771, 2.489, 9.186], [0.463, 8.688, 12.151], [4.542, 4.842, 10.692], [3.667, 1.329, 8.81], [2.907, 6.653, 10.115], [2.744, 3.464, 5.737], [8.448, 7.494, 6.963], [5.073, 3.8, 14.094], [10.121, 10.089, 12.143], [3.612, 7.319, 6.693], [5.545, 3.56, 17.542], [7.721, 10.218, 6.224], [0.664, 5.128, 6.044], [2.115, 6.365, 8.741], [6.062, 6.389, 8.431], [7.549, 3.551, 13.71], [2.249, 4.91, 6.285], [8.604, 1.15, 8.518], [9.87, 1.815, 6.06], [3.43, 2.743, 11.539], [0.154, 8.136, 10.664], [8.737, 6.391, 10.276], [9.361, 3.34, 5.723], [0.924, 1.578, 5.596], [7.606, 2.42, 8.333], [9.434, 7.773, 8.24], [8.337, 8.736, 5.922], [9.966, 7.159, 9.606], [4.711, 6.505, 7.571], [2.82, 1.21, 15.31], [7.852, 10.403, 7.837], [9.048, 0.705, 9.985], [9.651, 4.77, 6.466], [9.295, 4.494, 8.039], [0.608, 6.093, 9.238], [6.132, 10.405, 5.879], [3.072, 6.178, 5.637], [7.316, 5.839, 12.261], [4.128, 8.732, 6.107], [7.008, 7.414, 7.656], [8.808, 6.131, 6.132], [6.715, 4.896, 8.421], [2.352, 7.602, 7.702], [7.531, 1.462, 18.963], [8.712, 0.802, 5.481], [10.367, 7.773, 13.394], [2.51, 1.845, 7.792], [7.95, 8.939, 11.123], [4.461, 7.095, 12.268], [9.692, 4.935, 12.375], [8.666, 1.7, 23.16], [1.386, 6.659, 19.316], [6.121, 10.465, 18.993], [0.945, 2.391, 11.128], [8.452, 1.661, 16.178], [8.636, 3.451, 21.206], [0.1, 3.461, 17.529], [2.295, 1.664, 18.702], [0.981, 8.686, 23.234], [3.063, 7.08, 18.286], [5.483, 5.275, 19.456], [10.462, 5.17, 19.594], [4.79, 5.188, 21.69], [8.669, 8.692, 23.17], [8.633, 10.439, 21.214], [5.24, 0.291, 17.282], [5.91, 3.442, 21.394], [3.42, 1.693, 23.172], [8.638, 6.95, 21.204], [7.832, 9.432, 16.833], [0.666, 6.944, 21.404], [9.484, 5.202, 17.363], [8.188, 3.8, 18.356], [3.161, 3.55, 16.735], [3.421, 8.683, 23.16], [7.38, 6.941, 22.786], [2.453, 9.728, 17.597], [10.046, 5.196, 21.691], [3.745, 6.031, 16.024], [7.478, 9.948, 14.399], [7.374, 3.446, 22.786], [3.386, 6.922, 21.212], [9.247, 8.429, 17.991], [1.204, 10.502, 18.946], [10.046, 8.691, 21.703], [3.38, 10.445, 21.215], [3.381, 3.432, 21.206], [3.419, 5.179, 23.166], [10.046, 1.694, 21.698], [0.979, 1.694, 23.228], [0.976, 5.194, 23.224], [7.377, 10.443, 22.794], [3.294, 8.09, 16.582], [0.242, 8.663, 19.529], [0.658, 3.444, 21.408], [2.13, 10.44, 22.804], [6.23, 8.689, 23.218], [0.659, 10.441, 21.42], [6.468, 3.282, 19.277], [6.421, 7.243, 19.122], [6.225, 5.192, 23.215], [0.292, 0.712, 14.632], [8.666, 5.2, 23.157], [6.458, 8.46, 15.692], [3.982, 5.06, 17.759], [10.226, 5.966, 15.269], [5.137, 1.713, 19.623], [2.129, 6.936, 22.797], [9.2, 10.436, 15.487], [1.462, 3.051, 13.916], [4.789, 1.693, 21.696], [5.119, 8.745, 19.623], [6.227, 1.699, 23.219], [8.167, 6.678, 18.078], [7.644, 8.886, 19.243], [4.797, 8.687, 21.693], [9.217, 2.016, 18.027], [5.905, 10.443, 21.41], [1.852, 7.772, 15.222], [2.13, 3.44, 22.795], [5.912, 6.938, 21.395], [5.588, 7.542, 17.313], [7.27, 7.091, 14.686], [9.924, 8.534, 15.87], [3.785, 8.793, 13.149], [2.544, 5.287, 12.447], [3.135, 4.422, 14.688], [10.428, 1.673, 19.622], [5.602, 9.586, 12.567], [3.532, 1.426, 17.123], [10.126, 0.058, 17.607], [1.264, 3.359, 19.251], [7.769, 0.778, 12.198], [6.515, 7.645, 11.552], [0.946, 4.002, 12.194], [4.525, 8.763, 15.066], [5.962, 1.495, 13.83], [8.124, 4.717, 15.967], [0.245, 6.87, 17.701], [8.378, 5.513, 14.142], [6.826, 3.067, 15.815], [5.982, 2.892, 11.556]]}, "run_times": ["melt and quench of 2 cells with the learned potential PET-MAD, 64 runs (164 atoms): 3,015 to 5,520 s each on 4 vCPUs (AMD EPYC, Intel Xeon).", "r²SCAN relaxation, 128 runs (164 atoms): 101 to 997 s each on 16 vCPUs (AMD EPYC, Intel Xeon).", "HSE06 single point, 4 runs (164 atoms): 421 to 898 s each on 16 vCPUs (AMD EPYC, Intel Xeon)."]}